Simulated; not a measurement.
{"formula": "PtSi3As2", "space_group": "P1", "property": "point defect", "of": {"defect": "O on As's site", "site": ["As", "1a", 0.9402, 0.5613, 0.5942]}, "method": {"name": "r²SCAN supercell at one k-point, searched from several starting structures in PBEsol, corrected for its size, and set against HSE06's band edges", "program": "VASP 6.6.1, with our DFT code for the band edges and the permittivity, and pydefect 0.10.1 for the correction"}, "notes": ["O₂ is taken as no richer than at 1000 K and 1 bar, and all else is at 0 K."], "caution": "Some of these results are doubtful; see the notes after them.", "structure": {"cell": {"a": 4.981, "b": 5.672, "c": 8.334, "alpha": 91.86, "beta": 93.25, "gamma": 108.06}, "sites": [["Pt", "1a", 0, 0, 0], ["Pt", "1a", 0.1417, 0.277, 0.428], ["Si", "1a", 0.1945, 0.7468, 0.8361], ["Si", "1a", 0.3239, 0.0518, 0.2341], ["Si", "1a", 0.4845, 0.312, 0.6563], ["Si", "1a", 0.7251, 0.6182, 0.102], ["Si", "1a", 0.8125, 0.2491, 0.1872], ["Si", "1a", 0.8188, 0.9044, 0.5021], ["As", "1a", 0.3373, 0.4081, 0.9124], ["As", "1a", 0.4394, 0.6853, 0.3144], ["As", "1a", 0.6402, 0.9866, 0.7515], ["As", "1a", 0.9402, 0.5613, 0.5942]], "relaxed_in": "r²SCAN", "starting_structure": "a calculated one from the Alexandria database"}, "values": {"host_band_gap_eV": 0.76, "stable_charges": [1, 0, -1], "transition_levels": [{"charges": "+1/0", "above_valence_band_eV": 0.25, "below_conduction_band_eV": 0.51}, {"charges": "0/-1", "above_valence_band_eV": 0.72, "below_conduction_band_eV": 0.05}], "formation_energy_with_fermi_level_at_valence_band_top_eV": {"+1": 2.25, "0": 2.5, "-1": 3.21}, "formation_energy_with_fermi_level_in_mid_gap_eV": 2.5, "growth_for_these_energies": {"favours_the_defect": "most", "chemical_potentials_from_elements_at_0_K_eV": {"O": -4.53, "As": -0.3}, "in_equilibrium_with": ["elemental Si", "solid SiO₂ from the Materials Project", "solid PtSi from the Materials Project"]}, "unpaired_electrons": {"+1": 0, "0": 1, "-1": 0}, "capture_of_a_carrier": {"charge_before": 1, "captures": "electron", "zero_phonon_line_eV": 0.51, "relaxation_energy_eV": 0.49, "mean_phonon_energy_meV": 11, "huang_rhys_factor": 46.3, "classical_barrier_to_nonradiative_capture_eV": 0.0, "emission_peak_if_radiative_eV": null, "emission_width_at_300_K_eV": null}}, "ground_state": {"method": "r²SCAN", "program": "our DFT code", "energy_above_hull_meV_per_atom": 0, "magnetic_order": "none"}, "notes_on_the_results": {"notes": ["Charges from +1 to −1 were calculated, in a supercell of 48 atoms whose images lie 10.0 Å apart. There, at one mean-value k-point, away from Γ, VASP relaxed 13 defect structures with PBEsol, and then, with r²SCAN, the best at each charge that the defect held. A relaxation stops, often at its first step in the second functional, once it is predicted to gain under 4 meV more in the first or 8 meV in the second, and that gain is counted. One that runs out of steps may have up to 50 meV left. The size correction (after Kumagai and Oba) uses a static permittivity of 19 to 22 by axis. Of three sites it is on the one that is lowest at a charge of +1, by 0.18 and 0.34 eV in PBEsol. Its other charges were started only there, and on another site its levels may differ. Of the four sites that As has, only three were calculated.", "Aligned by the mean electrostatic potential, HSE06's valence-band top lies 0.18 eV below r²SCAN's, and its conduction-band bottom 0.07 eV above r²SCAN's, whose gap is 0.51 eV with the supercell's settings. These values leave out spin–orbit coupling, which hardly changes the ground state's gap. Unless it is said below, a deep level stays put while those edges move, so its depth changes by that edge's shift.", "At a charge of +1, it has 3 Si at 1.88 to 1.92 Å, where As had 3 Si at 2.36 Å and 1 Pt at 2.56 Å (of which 1 Pt is now 3.35 Å away), and lies 0.6 Å off the site. At a charge of 0, with one unpaired electron and 40% of the atoms' spin on one Si, it has 2 Si at 1.69 Å, where As had 3 Si at 2.36 Å and 1 Pt at 2.56 Å (of which 1 Pt is now 3.28 Å away and 1 Si is now 3.01 Å away), and lies 0.9 Å off the site. At a charge of −1, it has 2 Si at 1.68 Å, where As had 3 Si at 2.36 Å and 1 Pt at 2.56 Å (of which 1 Pt is now 3.31 Å away and 1 Si is now 2.97 Å away), and lies 1.0 Å off the site.", "At a charge of +1 the defect can capture an electron from the conduction-band bottom, which frees 0.51 eV. The atoms then move, by 4.9 amu^½ Å in mass-weighted distance, and give 0.49 eV to phonons, so the emission peaks at 0.02 eV. By the forces that set off that motion, the phonons' mean energy is 11 meV, and so the Huang–Rhys factor is 46. That makes the band 0.17 eV wide at half its height in the cold, and 0.38 eV at 300 K. The two states' parabolas cross 0.00 eV up, which is the classical barrier to capture without light. Any error in HSE06's gap passes into these energies. Stiff modes rule the phonons' mean energy, so the Huang–Rhys factor is a lower bound. By these energies so much of what the capture frees goes to phonons that it would hardly give light, so its peak and width are only for information. In our tests in GaN, this method's emission peaks were 0.15 to 0.9 eV too low.", "The level (0/−1) lies inside r²SCAN's own conduction band, and would leave the gap if it moved with that edge to HSE06's. The level (0/−1) lies so near the conduction-band bottom that the charge −1 may not be stable. Only the nearest neighbours are listed, so longer bonds may be left out.", "The remaining notes are on the crystal's structure and ground state.", "At its size, the gap in r²SCAN is typically 20 to 40% too narrow, by our tests, and can be under half the real one."], "on_the_method": {"known_error": "Twenty donors' levels were 0.15 eV from measured ones on average, but the seven deeper than 0.1 eV were 0.4 off and the worst 1.4; formation energies were 0.5 eV off for Schottky and Frenkel pairs, nearly all in halides, and a like calculation of neutral oxygen vacancies was 0.8 eV off."}}, "run_times": {"this_property": ["Our DFT code, r²SCAN single point (12 atoms, 48 k-points): 9 s on 4 vCPUs (AMD EPYC).", "Our DFT code, HSE06 single point with band energies (12 atoms, 80 k-points, bands at 9 k-points): 7.0 min on 16 vCPUs (Intel Xeon).", "Our DFT code, r²SCAN single point with band energies (12 atoms, 90 k-points, bands at 4 k-points): 41 s on 4 vCPUs (Intel Xeon).", "Our DFT code, r²SCAN DFPT Γ-point phonons, permittivity and Born charges with their ground state (12 atoms, 120 k-points, further k-points of its own for the field's response): 4.0 min on 16 vCPUs (AMD EPYC).", "pydefect, finite-size charge corrections, 13 runs: 1 to 4 s each on 4 vCPUs (AMD EPYC), summing to 29 s.", "Its runs, timed or not, include those on the perfect crystal, and any on an element, but not those behind its hull of competing phases."]}}